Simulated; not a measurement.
{"formula": "C26H10N4S4", "space_group": "P-1", "property": "effective masses", "method": {"name": "r²SCAN+rVV10 without spin–orbit coupling or phonons, as the bare bands' conductivity masses, averaged over each edge's carriers at 300 K", "program": "The DFT code and BoltzTraP2 26.3.1"}, "notes": ["A carrier's mass is the harmonic mean over directions.", "The distance to the next band is the least at one k-point, among the states within 0.1 eV of the edge.", "Values are capped at 50 mₑ. A heavier mass is only rough, and the interpolation's noise can make it far too light.", "Coordinates of k are in the reciprocal axes of the conventional cell."], "caution": "Some of these results are doubtful; see the notes after them.", "structure": {"cell": {"a": 7.468, "b": 7.75, "c": 9.176, "alpha": 101.64, "beta": 99.27, "gamma": 96.9}, "sites": [["C", "2i", 0.0371, 0.0307, 0.3634], ["C", "2i", 0.0634, 0.5164, 0.3664], ["C", "2i", 0.1141, 0.4433, 0.6129], ["C", "2i", 0.1347, 0.9405, 0.5926], ["C", "2i", 0.1647, 0.8616, 0.8304], ["C", "2i", 0.1709, 0.9709, 0.4542], ["C", "2i", 0.1733, 0.3712, 0.8636], ["C", "2i", 0.1733, 0.462, 0.4754], ["C", "2i", 0.2265, 0.3866, 0.7252], ["C", "2i", 0.2456, 0.8804, 0.7064], ["C", "2i", 0.2773, 0.8008, 0.9418], ["C", "2i", 0.4009, 0.3408, 0.7093], ["C", "2i", 0.4425, 0.7748, 0.9005], ["H", "2i", 0.1097, 0.5292, 0.2625], ["H", "2i", 0.2405, 0.7746, 0.0453], ["H", "2i", 0.2988, 0.9449, 0.4194], ["H", "2i", 0.3076, 0.4322, 0.4586], ["H", "2i", 0.4429, 0.2692, 0.0374], ["N", "2i", 0.1347, 0.3583, 0.9788], ["N", "2i", 0.4561, 0.6995, 0.3006], ["S", "2i", 0.0543, 0.0814, 0.1885], ["S", "2i", 0.4624, 0.8237, 0.7285]], "relaxed_in": "r²SCAN+rVV10", "starting_structure": "a measured one from the Crystallography Open Database"}, "values": {"electron_mass_mₑ": 1.7, "electron_masses_by_direction_mₑ": {"at 3° from b": 0.65, "at 18° from [101]": 4.2, "at 11° from [10−1]": "over 50"}, "electron_density_of_states_mass_mₑ": 3.7, "effective_density_of_conduction_states_at_300_K_per_cm3": 1.8e+20, "conduction_bottom_at": "zone-boundary point k = (0.5, 0.5, −0.5)", "distance_to_the_next_conduction_band_eV": 1.99, "hole_mass_mₑ": 6.4, "hole_masses_by_direction_mₑ": {"at 9° from c": 2.4, "at 9° from a": 26, "at 9° from the normal to the ac plane": "over 50"}, "hole_density_of_states_mass_mₑ": 8.5, "effective_density_of_valence_states_at_300_K_per_cm3": 6.2e+20, "valence_top_at": "zone-boundary point k = (0.5, 0, −0.5)", "distance_to_the_next_valence_band_eV": 0.29}, "ground_state": {"method": "r²SCAN+rVV10", "program": "dft", "energy_above_hull_meV_per_atom": 326, "magnetic_order": "none"}, "notes_on_the_results": {"notes": ["Electrons, whose edge lies at the zone-boundary point k = (0.5, 0.5, −0.5): 0.65 mₑ at 3° from b, 4.24 at 18° from [101] and 120 at 11° from [10−1], with a harmonic mean of 1.68. Their density-of-states mass, with all bands and valleys, is 3.73 mₑ. At the edge's own wavevector, the next band lies 2.11 eV higher. Among the states within 0.1 eV of the edge, that vertical distance falls to about 1.99 eV.", "Holes, whose edge lies at the zone-boundary point k = (0.5, 0, −0.5): 2.42 mₑ at 9° from c, 26.3 at 9° from a and 54 at 9° from the normal to the ac plane, with a harmonic mean of 6.39. Their density-of-states mass, with all bands and valleys, is 8.46 mₑ. At the edge's own wavevector, the next band lies 0.61 eV lower. Among the states within 0.1 eV of the edge, that vertical distance falls to about 0.29 eV.", "HSE06 puts the valence top at zone-boundary point k = (0, 0.5, −0.5), so the holes' masses may differ from these.", "The gap of these bands, 0.54 eV, is well under HSE06's with spin–orbit coupling, 0.93, so their edges may be other states than the real ones, or have other shapes.", "The remaining notes are on the crystal's structure and ground state.", "Its volume ends 6% smaller than in the measured structure from which it began. The calculation leaves out thermal and zero-point expansion.", "In our tests on crystals of molecules, so narrow a gap in r²SCAN+rVV10 was typically 25 to 40% narrower than HSE06's, which may itself be too narrow."], "on_the_method": {"known_error": "We have no test on crystals of molecules or on bands as narrow as its holes', whose masses depend strongly on the functional, and whose real carriers often hop as small polarons."}}, "run_times": {"this_property": ["r²SCAN+rVV10 single point with band energies, 5 runs (44 atoms, 48 k-points): from 14 s (bands at 61 k-points) to 41 s (bands at 320 k-points) on 16 vCPUs (AMD EPYC), summing to 2.7 min.", "BoltzTraP2, band interpolation and Boltzmann transport (44 atoms, 3 bands, 583 irreducible k-points): 5 s on 4 vCPUs (Intel Xeon).", "Together these used 44 vCPU-minutes."]}}